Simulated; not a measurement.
{"formula": "YNi2Ga", "space_group": "Pmma", "property": "electric field gradients and quadrupole couplings", "method": {"name": "r²SCAN", "program": "our DFT code", "known_error": "In our tests on 74 crystals, 83 quadrupole couplings of various elements lay typically 10% from the measured ones, and within 25% four times in five, though small ones can be far off."}, "notes": ["The gradients are for atoms at rest. Vzz is the tensor's principal value of largest size. A coupling is the size of eQVzz/h, for the isotope's tabulated quadrupole moment Q (Stone, IAEA, INDC(NDS)-0833, 2021). A site's number counts its element's sites in the structure's order."], "caution": "Some of these results are doubtful; see the notes after them.", "structure": {"cell": {"a": 5, "b": 3.938, "c": 6.512}, "sites": [["Y", "2e", 0.25, 0, 0.294], ["Ni", "2b", 0, 0.5, 0], ["Ni", "2e", 0.25, 0, 0.8728], ["Ga", "2f", 0.25, 0.5, 0.6661]], "relaxed_in": "r²SCAN", "starting_structure": "a calculated one from the Alexandria database"}, "values": {"sites": {"Y": {"Vzz_1e21_V_per_m2": 3.28, "asymmetry": 0.0}, "Ni1": {"Vzz_1e21_V_per_m2": 2.02, "asymmetry": 0.56, "isotope": "61Ni", "quadrupole_coupling_size_MHz": 7.89, "highest_NQR_line_MHz": 4.15}, "Ni2": {"Vzz_1e21_V_per_m2": -1.99, "asymmetry": 0.29, "isotope": "61Ni", "quadrupole_coupling_size_MHz": 7.8, "highest_NQR_line_MHz": 3.95}, "Ga": {"Vzz_1e21_V_per_m2": 5.85, "asymmetry": 0.62, "Vzz_axis": "along a", "isotope": "69Ga", "quadrupole_coupling_size_MHz": 24.2, "highest_NQR_line_MHz": 12.8}}}, "ground_state": {"method": "r²SCAN", "program": "our DFT code", "energy_above_hull_meV_per_atom": 10, "magnetic_order": "none"}, "notes_on_the_results": {"notes": ["By Löwdin's projections, Ga's p orbital along the axis of Vzz holds 0.80 electrons, and the two across it 0.88 each on average. These counts move charge from anions to cations, so they compare only between sites with like neighbours, and to about 0.03 electron. In our tests an imbalance of under 0.2 electron followed the gradient poorly.", "The gradient at Ni1 and Ni2 is less sure than the known error says. In our repeats of gradients over 0.3 × 10²¹ V/m² that passed our other checks, our DFT code's and VASP's sizes differed by over a quarter at 17 of 48 sites of Ni and 12 of 44 of Ir, against 4% of all others.", "At Y, Ni1 and Ni2, a coarser mesh of k-points may change the gradient by up to a quarter, or by 0.04 × 10²¹ V/m² where it is small."]}, "run_times": {"this_property": ["Our DFT code, r²SCAN single point with electric field gradients, 2 runs (8 atoms): 15 s (1,386 k-points) and 20 s (2,970 k-points) on 16 vCPUs (AMD EPYC).", "Our DFT code, r²SCAN single point (8 atoms, 720 k-points): 24 s on 4 vCPUs (AMD EPYC).", "Together these used 11 vCPU-minutes."]}}